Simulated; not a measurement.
{"formula": "ScIn2NpO8", "space_group": "Cmmm", "property": "Bader charges", "method": {"name": "r²SCAN, with Bader's analysis of the density", "program": "our DFT code", "known_error": "In our tests on over 100 crystals, our DFT code's and VASP's mean charges of an element differed by 0.01 e in the median, and by about 0.3 e at most, in perchlorates, where our DFT code's match a calculation with all the electrons."}, "notes": ["Sites are numbered by element in the order of the structure's list, and are given only where an element's atoms differ by 0.05 e or more.", "A Bader charge is not an oxidation state: in a salt it's usually smaller, and in an alloy it also counts how the atoms share the space.", "Our own script averages the atoms' charges, and gives any maximum of the density on a bond between two like atoms of a non-metal or metalloid to those atoms.", "The values leave out spin–orbit coupling.", "The remaining notes are on the crystal's structure and ground state.", "Where empty 5f levels set the gap, that in r²SCAN can be far narrower than a hybrid functional's, and we haven't tested it against measurement.", "With spin–orbit coupling a gap in r²SCAN is usually too narrow, so it needn't be nearer the real one than the gap without."], "values": {"mean_charges_e": {"Sc": 2.13, "In": 2.01, "Np": 2.95, "O": -1.14}, "charges_of_unlike_sites_e": {"O1": -1.29, "O2": -1.11, "O3": -1.08}, "mean_basin_volumes_Å3": {"Sc": 8.7, "In": 11.8, "Np": 13.2, "O": 14.0}}, "structure": {"cell": {"a": 6.836, "b": 7.04, "c": 6.559}, "sites": [["Sc", "2a", 0, 0, 0], ["In", "4l", 0, 0.5, 0.2394], ["Np", "2d", 0, 0, 0.5], ["O", "4g", 0.2968, 0, 0], ["O", "4h", 0.3004, 0, 0.5], ["O", "8n", 0, 0.1821, 0.2669]], "relaxed_in": "r²SCAN", "starting_structure": "a calculated one from the Alexandria database"}, "ground_state": {"method": "r²SCAN", "program": "our DFT code", "energy_above_hull_meV_per_atom": 70, "magnetic_order": "none"}, "run_times": {"this_property": ["Our DFT code, r²SCAN single point with Bader charges (12 atoms, 256 k-points): 32 s on 4 vCPUs (Intel Xeon)."]}}